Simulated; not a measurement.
{"formula": "Ag8Zn", "space_group": "I4/mmm", "property": "electric field gradients and quadrupole couplings", "method": {"name": "r²SCAN", "program": "dft", "known_error": "In our tests on 74 crystals, 83 quadrupole couplings of various elements lay typically 10% from the measured ones, and within 25% four times in five, though small ones can be far off."}, "caution": "Some of these results are doubtful; see the notes after them.", "values": {"sites": null}, "structure": {"cell": {"a": 9.637, "c": 3.294}, "sites": [["Ag", "8h", 0.3386, 0.3386, 0], ["Ag", "8i", 0.3338, 0, 0], ["Zn", "2a", 0, 0, 0]], "relaxed_in": "r²SCAN", "starting_structure": "a calculated one from the Alexandria database"}, "ground_state": {"method": "r²SCAN", "program": "dft", "energy_above_hull_meV_per_atom": 34, "magnetic_order": "none"}, "notes_on_the_results": {"notes": ["The gradients are for atoms at rest. Vzz is the tensor's principal value of largest size, in 10²¹ V/m², and η its asymmetry. C_Q is the size of eQVzz/h, for ⁶⁷Zn, which has spin 5/2 and Q = +122 mb (Stone, IAEA, INDC(NDS)-0833, 2021). A site's number counts its element's sites in the structure's order. None is given as a value, since a gradient at Zn didn't settle.", "The gradient at Zn didn't settle, since its Vzz of about +0.15 changes by 0.10 on a coarser mesh of k-points.", "Vzz at other sites: Ag1 −1.67, Ag2 +0.40.", "At another element's site that isn't called unsure, a coarser mesh of k-points may change the gradient by up to a quarter, or by 0.04 × 10²¹ V/m² where it is small.", "The remaining notes are on the crystal's structure and ground state.", "Another structure of this formula, one from Alexandria in space group I4/mmm too, with much the same sites, lies 25 meV per atom below the crystal."]}, "run_times": {"this_property": ["r²SCAN single point with electric field gradients (9 atoms, 2,592 k-points): 30 s on 16 vCPUs (Intel Xeon).", "r²SCAN single point with electric field gradients (9 atoms, 1,280 k-points): 47 s on 4 vCPUs (Intel Xeon).", "Together these used 11 vCPU-minutes."]}}